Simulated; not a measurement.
{"formula": "Cd2Sn2AsP3", "space_group": "C2", "property": "point defect", "of": {"defect": "C on P's site", "site": ["P", "2b", 0, 0.751, 0.5]}, "method": {"name": "HSE06 supercell at one k-point, with the atoms held where r²SCAN+rVV10 left them after a search in PBEsol, and corrected for its size", "program": "VASP 6.6.1, with our DFT code for the band gap and the permittivities, and pydefect 0.10.1 for the correction"}, "notes": ["Charges from +1 to −1 were calculated, in a supercell of 48 atoms whose images lie 11.1 Å apart. There, at one mean-value k-point, away from Γ, VASP relaxed twelve defect structures with PBEsol, and then, with r²SCAN+rVV10, the best at each charge that the defect held. A relaxation stops, often at its first step in the second functional, once it is predicted to gain under 4 meV more in the first or 8 meV in the second, and that gain is counted. One that runs out of steps may have up to 50 meV left. The size correction (after Kumagai and Oba) uses a static permittivity of 13.9 to 14.3 by axis. Of two sites it is on the one that is lowest at a charge of −1, by 0.07 eV in PBEsol. Its other charges were started only there, and on another site its levels may differ.", "Only the nearest neighbours are listed, so longer bonds may be left out.", "A shallow level's depth isn't the hybrid's own, since the model takes its mass and permittivity from the study in r²SCAN."], "caution": "Some of these results are doubtful; see the notes after them.", "values": {"host_band_gap_eV": 0.97, "stable_charges": [0, -1], "transition_levels": [{"charges": "0/-1", "above_valence_band_eV": 0.02, "below_conduction_band_eV": 0.94, "kind": "shallow acceptor"}]}, "structure": {"cell": {"a": 13.079, "b": 5.939, "c": 5.977, "beta": 116.97}, "sites": [["Cd", "4c", 0.1297, 0, 0.8697], ["Sn", "4c", 0.1256, 0.511, 0.3785], ["As", "2a", 0, 0.2561, 0], ["P", "2b", 0, 0.751, 0.5], ["P", "4c", 0.2505, 0.2596, 0.7409]], "relaxed_in": "r²SCAN+rVV10", "starting_structure": "a calculated one from the Open Quantum Materials Database"}, "ground_state": {"method": "r²SCAN+rVV10", "program": "our DFT code", "energy_above_hull_meV_per_atom": 2, "magnetic_order": "none"}, "notes_on_the_results": {"notes": ["VASP then ran HSE06 on two of the defect's structures and on the perfect cell, with the atoms held. Those are the states that were stable in r²SCAN or might become so, and the hybrid hasn't tested any other charge. The valence-band top is the perfect cell's highest level, moved by r²SCAN's step from its k-point to the true top, and the gap of 1.0 eV is HSE06's by our DFT code. These values leave out spin–orbit coupling, which narrows the ground state's gap by 0.02 eV.", "As the Fermi level rises through the gap, the defect's charge goes from 0 to −1. (0/−1) is shallow: no deeper state of its hole was found, and a hydrogen-like model with a calculated band mass of 0.35 free-electron masses binds it by roughly 0.024 eV. No positive state was found to be stable in the gap.", "Counting from the valence-band top, the study from r²SCAN+rVV10's energies, in the same gap, has (0/−1) shallow, about 0.024 eV from the valence-band top by a hydrogen-like model.", "At a charge of −1, it has 2 Sn at 2.15 Å and 2 Cd at 2.25 Å, where P had 2 Sn at 2.52 Å and 2 Cd at 2.56 Å.", "In HSE06 some of the charge is in a band at a charge of 0, so that state is left out.", "These further numbers aren't settled. A state at a charge of 0 isn't counted, since some of the charge is in a band. If it is counted, then by HSE06's own states, at 0 and −1, (0/−1) lies 0.03 eV above the valence-band top. The energy of so spread a hole depends on the cell. At its one k-point, the perfect crystal's highest filled level lies 0.21 eV below the valence-band top, and the hole gains up to 0.11 eV by exchange with itself.", "The remaining notes are on the crystal's structure and ground state.", "At its size, the gap in r²SCAN+rVV10 is typically 20 to 40% too narrow, by our tests, and can be under half the real one."], "on_the_method": {"known_error": "Only two deep acceptors' levels were checked, which were 0.06 and 0.13 eV deeper than measured."}}, "run_times": {"this_property": ["Our DFT code, r²SCAN single point, 2 runs (8 atoms): 12 s (48 k-points) and 27 s (200 k-points) on 4 vCPUs.", "Our DFT code, r²SCAN single point with band energies, 2 runs (8 atoms, 128 k-points): 17 s (bands at 5 k-points) and 34 s (bands at 194 k-points) on 4 vCPUs (Intel Xeon 6975P-C).", "Our DFT code, HSE06 single point (8 atoms, 75 k-points): 68 s on 16 vCPUs (AMD EPYC).", "Our DFT code, r²SCAN single point with band energies (8 atoms, 5×5×5 k-mesh, bands at 4 k-points): 10 s on 4 vCPUs (Intel Xeon 6975P-C).", "Our DFT code, r²SCAN DFPT Γ-point phonons, permittivity and Born charges with their ground state (8 atoms, 200 k-points, further k-points of its own for the field's response): 20 min on 4 vCPUs (Intel Xeon Platinum 8259CL).", "pydefect, finite-size charge corrections, 13 runs: 2 to 5 s each on 4 vCPUs, summing to 44 s.", "Its runs, timed or not, include those on the perfect crystal, and the semilocal search for the defect's structures."]}}